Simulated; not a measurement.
{"formula": "TlOsCl5", "space_group": "P-1", "property": "effective masses", "method": {"name": "r²SCAN+rVV10 without spin–orbit coupling or phonons, as the bare bands' conductivity masses, averaged over each edge's carriers at 300 K", "program": "The DFT code and BoltzTraP2 26.3.1"}, "notes": ["A carrier's mass is the harmonic mean over directions.", "The distance to the next band is the least at one k-point, among the states within 0.1 eV of the edge.", "A density-of-states mass is that of one band with both spins which would hold as many carriers.", "Spin–orbit coupling on its heavy atoms can change the masses markedly.", "The moments are held in their order, which a real crystal may have lost at 300 K. Another order, even of nearly the same energy, can halve or double a heavy mass.", "Coordinates of k are in the reciprocal axes of the conventional cell.", "The remaining notes are on the crystal's structure and ground state.", "The ground state's two gaps alone don't show whether spin–orbit coupling has inverted the bands.", "Without a U, the gap in r²SCAN+rVV10 of a compound with moments on an open d shell can be several times too narrow.", "With spin–orbit coupling a gap in r²SCAN+rVV10 is usually too narrow, unless the bands are inverted, so it needn't be nearer the real one than the gap without.", "The magnetic orders were compared without spin–orbit coupling, which is strong on Os, and can change which is lowest.", "r²SCAN+rVV10 can choose the wrong magnetic order, or give one to a crystal that really has none."], "caution": "Some of these results are doubtful; see the notes after them.", "structure": {"cell": {"a": 6.51, "b": 6.923, "c": 8.649, "alpha": 77.34, "beta": 68.95, "gamma": 72.79}, "sites": [["Tl", "2i", 0.1629, 0.5343, 0.7231], ["Os", "1a", 0, 0, 0], ["Os", "1f", 0.5, 0, 0.5], ["Cl", "2i", 0.1359, 0.0436, 0.7039], ["Cl", "2i", 0.2396, 0.1743, 0.0216], ["Cl", "2i", 0.2534, 0.6872, 0.0261], ["Cl", "2i", 0.3463, 0.3129, 0.367], ["Cl", "2i", 0.3707, 0.8235, 0.3717]], "relaxed_in": "r²SCAN+rVV10", "starting_structure": "a calculated one from the Alexandria database"}, "values": {"electron_mass_mₑ": 3.0, "electron_masses_by_direction_mₑ": {"at 14° from [10−1]": 1.9, "at 14° from b": 2.3, "at 22° from [1−11]": 28}, "electron_density_of_states_mass_mₑ": 3.1, "effective_density_of_conduction_states_at_300_K_per_cm3": 1.3e+20, "conduction_bottom_at": "zone-boundary point k = (0, 0, 0.5)", "distance_to_the_next_conduction_band_of_its_spin_eV": 0.09, "distance_to_the_conduction_bottom_of_the_other_spin_eV": 0.05, "hole_mass_mₑ": 3.1, "hole_masses_by_direction_mₑ": {"along [10−1]": 1.3, "at 4° from b": 6.3, "at 21° from [1−11]": 18}, "hole_density_of_states_mass_mₑ": 4.2, "effective_density_of_valence_states_at_300_K_per_cm3": 2.2e+20, "valence_top_at": "zone-boundary point k = (0, 0.5, 0.5)", "distance_to_the_next_valence_band_of_its_spin_eV": 0.37, "distance_to_the_valence_top_of_the_other_spin_eV": 0.05}, "ground_state": {"method": "r²SCAN+rVV10", "program": "dft", "energy_above_hull_meV_per_atom": 46, "magnetic_order": "ferrimagnetic"}, "notes_on_the_results": {"notes": ["The gap of these bands, 0.37 eV, is well under HSE06's, 1.37, so their edges may be other states than the real ones, or have other shapes.", "The remaining notes are on the crystal's structure and ground state.", "The crystal's relaxation began in space group C2/c with 14 atoms in the primitive cell, and didn't keep that symmetry.", "Its opposed Os moments are equal, as in an antiferromagnet, and it counts as ferrimagnetic only because no symmetry relates their sites.", "Against the structure on which the magnetic orders were first compared, the lowest one's relaxation strains the crystal by up to 15.1% and shifts atoms by up to 0.94 Å."], "on_the_method": {"known_error": "We have no test on magnets or on bands as narrow as its electrons' and holes', whose masses depend strongly on the functional, and whose real carriers often hop as small polarons."}}, "run_times": {"this_property": ["r²SCAN+rVV10 single point with band energies, 5 runs (14 atoms, 120 k-points, spin-polarised): from 36 s (bands at 85 k-points) to 53 s (bands at 320 k-points) on 16 vCPUs, summing to 3.8 min.", "BoltzTraP2, band interpolation and Boltzmann transport (14 atoms, 8 bands, 597 irreducible k-points): 8 s on 4 vCPUs (AMD EPYC).", "Together these used 61 vCPU-minutes."]}}